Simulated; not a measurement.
{"material": "amorphous Si₈₆Mg₁₄ oxynitride with 25% N", "nominal_atomic_percent": {"Mg": 5.28, "N": 15.58, "O": 46.73, "Si": 32.41}, "how_its_cells_were_made": "The learned potential PET-MAD-S 1.6 cooled 6 melts of about 102 atoms (starting temperature 3700 to 4200 K) at 82 to 92 K/ps, with its pressure corrected to DFT's, to 45% of their starting temperature, and then to 300 K in a few ps. VASP, in r²SCAN+rVV10 without spin, then relaxed each glass's atoms and volume at 0 K. Springs kept the hot anions from pairing. So fast a quench leaves more disorder than a real glass has, and the composition may really crystallise or unmix.", "cell": "Number 4 of 6. One cell's values scatter about the glass's.", "atoms_in_the_cell": {"Mg": 6, "N": 16, "O": 48, "Si": 33}, "structure": {"method": "A learned potential's quench, last relaxed in r²SCAN+rVV10 by our DFT code.", "cubic_cell_side_angstrom": 10.77, "positions_angstrom": {"Mg": [[6.13, 4.22, 10.71], [6.18, 7.88, 1.23], [4.32, 0.55, 3.26], [5.82, 0.86, 0.14], [8.93, 2.9, 9.08], [6.24, 3.08, 7.89]], "N": [[2.96, 1.72, 4.94], [6.42, 3.71, 2.29], [5.76, 4.95, 8.67], [3.34, 6.07, 7.31], [0.42, 5.88, 3.51], [3.86, 7.72, 1.4], [8.53, 5.71, 7.69], [10.0, 8.77, 4.03], [3.76, 7.08, 4.57], [1.77, 8.32, 7.83], [3.14, 10.75, 6.83], [3.52, 9.5, 9.46], [8.8, 5.46, 2.1], [5.95, 6.39, 6.35], [6.12, 5.92, 3.45], [9.76, 7.99, 8.79]], "O": [[10.44, 0.58, 3.04], [9.55, 0.45, 5.41], [0.63, 5.89, 8.29], [4.42, 8.44, 6.97], [1.75, 8.23, 3.09], [4.24, 3.8, 4.11], [2.81, 10.37, 0.83], [0.95, 6.66, 5.92], [0.01, 1.53, 0.67], [1.82, 3.58, 2.97], [9.27, 1.1, 8.12], [5.29, 0.46, 5.05], [0.81, 10.04, 9.66], [1.82, 5.84, 1.25], [6.98, 1.59, 9.21], [7.84, 8.41, 2.47], [2.17, 3.12, 0.3], [2.58, 1.28, 9.46], [3.66, 5.97, 10.07], [7.16, 0.47, 6.74], [1.86, 4.27, 5.37], [7.33, 1.75, 4.23], [10.37, 7.83, 1.63], [8.0, 7.23, 4.86], [0.78, 1.5, 6.7], [4.1, 4.99, 1.76], [8.07, 8.15, 0.09], [4.78, 2.54, 10.51], [10.16, 4.47, 5.81], [5.81, 1.15, 2.14], [6.94, 7.51, 8.7], [9.24, 10.2, 1.03], [3.27, 3.78, 8.76], [1.22, 10.37, 4.88], [8.14, 3.19, 7.28], [4.05, 9.53, 3.26], [7.66, 4.7, 5.25], [10.73, 4.08, 1.18], [7.46, 9.84, 4.54], [8.37, 1.78, 1.83], [5.5, 9.65, 0.5], [10.76, 3.22, 9.42], [10.54, 9.89, 7.24], [9.72, 5.83, 10.25], [7.77, 9.92, 8.96], [6.44, 5.97, 0.84], [8.18, 3.81, 10.64], [4.89, 2.23, 7.0]], "Si": [[10.49, 10.38, 4.32], [3.39, 8.11, 3.32], [3.27, 9.24, 7.76], [0.61, 5.3, 5.13], [8.29, 8.56, 4.05], [4.03, 5.22, 8.64], [9.19, 4.84, 0.64], [0.59, 2.92, 0.06], [6.85, 6.07, 4.96], [4.33, 7.0, 6.13], [6.99, 2.14, 2.66], [9.01, 8.63, 1.31], [3.38, 6.16, 0.88], [1.04, 4.86, 2.28], [5.07, 4.61, 3.0], [2.31, 10.58, 10.04], [4.23, 1.14, 6.12], [3.28, 2.68, 9.94], [9.69, 0.86, 1.65], [8.69, 4.47, 6.48], [1.73, 6.68, 7.36], [6.77, 6.12, 7.88], [3.95, 9.19, 0.4], [8.16, 8.4, 9.25], [0.28, 7.61, 3.12], [9.87, 6.26, 8.71], [6.93, 0.47, 5.14], [0.35, 9.01, 8.46], [10.21, 0.63, 6.89], [2.69, 3.34, 4.37], [7.71, 0.55, 8.24], [7.19, 5.34, 2.17], [1.92, 0.67, 5.86]]}}, "density": {"method": "The volume that VASP's r²SCAN+rVV10 gave after the learned potential's quench.", "known_error": "It was 4% from the measured density (root mean square) in 45 oxide glasses and dense films.", "g_per_cm3": 2.74}, "thermal_conductivity": {"method": "Calculated by the harmonic theory of Allen and Feldman, in r²SCAN+rVV10 without spin, by our plane-wave PAW DFT code. That relaxed the cell's atoms again at its volume, to 0.003 eV/Å, and found its force constants by perturbation theory, at 500 eV and Γ. They were interpolated to 4×4×4 wavevectors, with the long-ranged forces of the Born charges. A mode's diffusivity sums its couplings to the others by the heat flux, and we gave that sum's delta function a Gaussian's standard deviation of 1.5 meV, which is four spacings of the lower half of the modes. The modes have Bose–Einstein statistics, and the structure is frozen at every temperature. Anharmonicity, the long free paths of sound waves, any electrons' heat and a film's interfaces are left out.", "known_error": "It usually reads low, and it failed its check on films. For about 55 bulk oxide glasses at room temperature, it gave a median 0.8 of the measured value, and 0.65 to 1.1 for eight in ten. About a quarter of those were measured as diffusivities, which we multiplied by our own heat capacities. For 19 oxide and nitride films the median was 0.8 too, but that range was 0.5 to 1.6, and it predicted the changes between one laboratory's films no better than assuming none. In–Zn and In–Ga–Zn oxides read 0.45 to 0.75, and no oxide of Hf or Zr could be checked. Other temperatures are nearly unchecked, and the cold values can be much lower still, as Si₃N₄'s was at 100 K.", "at_300_k_w_per_m_k": 1.1, "along_x_y_and_z_at_300_k_w_per_m_k": [1.18, 1.06, 1.04], "by_temperature_w_per_m_k": {"100 K": 0.485, "150 K": 0.719, "200 K": 0.885, "250 K": 1.01, "300 K": 1.1, "400 K": 1.22, "500 K": 1.29, "600 K": 1.34}}, "dielectric_response": {"method": "Perturbation theory in r²SCAN+rVV10 by our DFT code, on a shifted 2×2×2 mesh, with the ions' part from the harmonic modes at Γ. One soft mode can dominate that part in a cell.", "known_error": "These weren't themselves checked against measurements. In 356 oxide cells both constants were a median 2% above those of a method in VASP, whose static constant erred by about 25% against measured oxides. That one was 1.6 to 1.8 times too high for five of nine films with much La or Zr, and only 0.4 to 0.6 of the four highest measured constants, those of Nb₂O₅, SrTa₂O₆, LaLuO₃ and a bismuth borate.", "electronic_dielectric_constant": 2.81, "static_dielectric_constant": 6.23, "mean_born_charges_e": {"Mg": 2.08, "N": -2.12, "O": -1.77, "Si": 3.23}}, "run_times": ["r²SCAN+rVV10 relaxation, perturbation theory with a field and Allen–Feldman sums in our DFT code (103 atoms): 383 s on 16 vCPUs (AMD EPYC)."]}